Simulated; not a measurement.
{"formula": "CaRu2O6", "space_group": "P-31m", "property": "quasiparticle band gap", "method": {"name": "G₀W₀ from r²SCAN, without phonons or spin–orbit coupling", "program": "VASP 6.6.1", "known_error": "We have no test on such magnets, and in our tests on 16 magnetic insulators of 3d metals, G₀W₀ from r²SCAN missed the measured gap, mostly an optical one, by 0.35 eV on average and by 1.1 at worst, and was usually too narrow."}, "notes": ["Whether the gap is direct is judged in the zone of the magnetic cell, which is twice as large as the crystal's primitive cell and folds its bands.", "Spin–orbit coupling on Ru could move the gap by tenths of an eV or more, either way.", "VASP gives the quasiparticle levels, in the ground state's magnetic order, and our own scripts extrapolate them in k-points and basis and interpolate them between k-points.", "The remaining notes are on the crystal's structure and ground state.", "r²SCAN can choose the wrong magnetic order, or give one to a crystal that really has none."], "caution": "The crystal's structure or ground state is in some doubt; see the notes after the results.", "structure": {"cell": {"a": 5.176, "c": 4.906}, "sites": [["Ca", "1a", 0, 0, 0], ["Ru", "2d", "1/3", "2/3", 0.5], ["O", "6k", 0.3713, 0, 0.287]], "relaxed_in": "r²SCAN", "starting_structure": "a calculated one from the Alexandria database"}, "values": {"band_gap_eV": 1.53, "gap_type": "indirect, but nearly direct", "least_direct_gap_eV": 1.68, "numerical_error_eV": 0.2, "band_gap_with_spin_orbit_eV": null, "band_gap_in_r²SCAN_eV": 1.09, "quasiparticle_weight_at_valence_top": 0.68, "quasiparticle_weight_at_conduction_bottom": 0.67}, "ground_state": {"method": "r²SCAN", "program": "our DFT code", "energy_above_hull_meV_per_atom": 0, "band_gap_eV": 1.1, "magnetic_order": "antiferromagnetic"}, "notes_on_the_results": {"notes": ["By their charge within the atoms' spheres, at the nearest k-points that were calculated, the states at the top are 48% O p and 37% Ru d, and those at the bottom 66% Ru d and 16% O p. In these runs r²SCAN's own gap is 1.09 eV. The electrons' permittivity ε∞, in the RPA on r²SCAN's orbitals, is 6.6 on the finest mesh. The quasiparticles' weights Z are 0.68 at the top and 0.67 at the bottom.", "Convergence: meshes of 8 and 12 k-points, with the screening and the empty bands cut off at 100 eV, put the two edge states 1.62 eV apart. Extrapolating the mesh changes that by −0.07 eV, and extrapolating the basis by −0.02 eV. These steps are numerical, and only their sum is G₀W₀'s gap. The basis's effect was found on a coarse mesh, in the chemical cell with parallel spins, with cutoffs of up to 400 eV, and carried to these states by a fit on their orbitals. The gap's numerical error is about ±0.20 eV, mostly from the basis.", "With spin–orbit coupling and the spins along c, the gap is 1.51 eV. The shifts are those of like states in PBEsol+U, at the edges' k-points and others near them in energy. They are found in a fixed potential, so any reordering of the d orbitals is left out. Self-consistent r²SCAN+U was tried first, but didn't finish, or didn't reach this state or find its like levels. These values with the coupling are unsure, since on Ru the coupling may be strong enough to reorder a shell or to bring another level to the gap, which such shifts would miss.", "The remaining notes are on the crystal's structure and ground state.", "The ground state leaves out spin–orbit coupling, which is strong on Ru, and can change or remove the moments, and with them the order and any gap."]}, "run_times": {"this_property": ["Our DFT code, r²SCAN single point with band energies (18 atoms, 196 k-points, bands at 2 k-points, spin-polarised): 7 s on 16 vCPUs (AMD EPYC)."]}}